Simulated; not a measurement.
{"formula": "AgIrAsO6", "space_group": "P-31c", "property": "Raman spectrum", "method": {"name": "harmonic modes at Γ, from force constants by displacements in r²SCAN", "program": "The DFT code, with our own scripts for the modes and their symmetries", "known_error": "In our tests on 8 metals, half of 23 measured Raman lines were met within 2.1%, but three were 13 to 15% off."}, "notes": ["Only a few kinds of bond are examined in naming a mode's motion, so it may also stretch others.", "The lines' areas aren't calculated.", "The magnetic order has less symmetry than the atoms, and the modes are averaged over its domains, so any splitting that it causes is left out.", "Scattering by magnons is left out.", "The k-points can move a metal's low modes far: in our tests a denser mesh raised one by half in one metal, and made a large imaginary one real in another.", "The values leave out spin–orbit coupling.", "The remaining notes are on the crystal's structure and ground state.", "Without a U, r²SCAN can turn an insulating oxide or halide with moments into a metal.", "The magnetic orders were compared without spin–orbit coupling, which is strong on Ir, and can change which is lowest.", "r²SCAN can give a metal moments that are too large, or that the real one lacks, and can choose the wrong order."], "caution": "Some of these results are doubtful; see the notes after them.", "structure": {"cell": {"a": 5.037, "c": 9.64}, "sites": [["Ag", "2b", 0, 0, 0], ["Ir", "2c", "1/3", "2/3", 0.25], ["As", "2d", "2/3", "1/3", 0.25], ["O", "12i", 0.0126, 0.3812, 0.6422]], "relaxed_in": "r²SCAN", "starting_structure": "a calculated one from the Alexandria database"}, "values": {"lines_allowed_by_symmetry": 11, "strongest_line_cm-1": null, "strongest_line_percent_of_area": null, "strongest_line_efficiency_1e-9_per_cm_per_sr": null, "total_efficiency_1e-9_per_cm_per_sr": null, "lines": [{"frequency_cm-1": 34, "symmetry": "Eg", "kinetic_energy_and_motion": "Ir 54%, O 26%, As 20%"}, {"frequency_cm-1": 239, "symmetry": "Eg", "kinetic_energy_and_motion": "O 95%"}, {"frequency_cm-1": 312, "symmetry": "A1g", "kinetic_energy_and_motion": "O 100%"}, {"frequency_cm-1": 317, "symmetry": "Eg", "kinetic_energy_and_motion": "As 70%, Ir 20%"}, {"frequency_cm-1": 332, "symmetry": "Eg", "kinetic_energy_and_motion": "O 85%"}, {"frequency_cm-1": 457, "symmetry": "Eg", "kinetic_energy_and_motion": "O 100%; stretches As–O"}, {"frequency_cm-1": 484, "symmetry": "Eg", "kinetic_energy_and_motion": "O 88%; stretches As–O"}, {"frequency_cm-1": 570, "symmetry": "Eg", "kinetic_energy_and_motion": "O 99%; stretches Ir–O"}, {"frequency_cm-1": 613, "symmetry": "A1g", "kinetic_energy_and_motion": "O 100%; stretches As–O"}, {"frequency_cm-1": 663, "symmetry": "Eg", "kinetic_energy_and_motion": "O 97%"}, {"frequency_cm-1": 689, "symmetry": "A1g", "kinetic_energy_and_motion": "O 100%; stretches Ir–O"}], "optical_modes_by_where_symmetry_allows_them": {"Raman": "3A1g + 8Eg", "infrared": "5A2u + 9Eu", "neither Raman nor infrared": "4A1u + 5A2g"}}, "ground_state": {"method": "r²SCAN", "program": "dft", "energy_above_hull_meV_per_atom": 47, "magnetic_order": "antiferromagnetic"}, "notes_on_the_results": {"notes": ["In r²SCAN the crystal has no gap, so any laser would be in resonance.", "A separate calculation of its harmonic spectrum, by frozen waves, found no imaginary mode at its own wavevectors.", "The remaining notes are on the crystal's structure and ground state.", "In its magnetic order, a distortion strains the crystal by up to 1.1% and shifts atoms by up to 0.03 Å, which is averaged out in the structure that is given."]}, "run_times": {"this_property": ["r²SCAN finite-difference Γ-point phonons with their ground state (36 atoms, 224 k-points, spin-polarised): 6.6 h on 16 vCPUs (Intel Xeon)."]}}